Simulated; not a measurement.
{"formula": "Hg3ZnS4", "space_group": "P-43m", "property": "spin–orbit splittings at the band edges", "method": {"name": "r²SCAN with spin–orbit coupling", "program": "dft", "known_error": "In our tests on 11 semiconductors with no atom heavier than tellurium, r²SCAN's split-off energies were typically 5% under the measured ones (in Carrier and Wei, arXiv:cond-mat/0403409), while its gaps are usually too narrow, and its spin splittings have had only one test against measurement (Sakano et al., arXiv:1205.3005)."}, "notes": ["The bands, and so the gap, were made self-consistent with spin–orbit coupling, with no atom moved.", "The remaining notes are on the crystal's structure and ground state.", "The ground state's two gaps alone don't show whether spin–orbit coupling has inverted the bands."], "caution": "The crystal's structure or ground state is in some doubt; see the notes after the results.", "structure": {"cell": {"a": 5.757}, "sites": [["Hg", "3c", 0, 0.5, 0.5], ["Zn", "1a", 0, 0, 0], ["S", "4e", 0.2343, 0.2343, 0.2343]], "relaxed_in": "r²SCAN+rVV10", "starting_structure": "a calculated one from the Alexandria database"}, "values": {"r²SCAN_gap_without_the_coupling_eV": 0.44, "r²SCAN_gap_with_the_coupling_eV": 0.4, "valence_top_at": "Γ", "conduction_bottom_at": "Γ", "valence_split_off_energy_eV": 0.045, "valence_spin_splitting_meV": 0, "valence_spin_splitting_coefficient_α_eV_Å": "under 0.05", "conduction_spin_splitting_meV": 0, "conduction_spin_splitting_coefficient_α_eV_Å": "under 0.05"}, "ground_state": {"method": "r²SCAN+rVV10", "program": "dft", "energy_above_hull_meV_per_atom": 42, "magnetic_order": "none"}, "notes_on_the_results": {"notes": ["Without the coupling, the valence edge at Γ is a threefold level. With it, the edge there is twofold, counting spins, and a fourfold level lies 45 meV lower, which is the split-off energy. The coupling has the reverse of its sign in p orbitals, so papers often give this energy a minus sign.", "Without the coupling, the conduction edge isn't a threefold level that lies clear of the other bands, so it gets no split-off energy.", "Spins at the valence edge: the band's two branches lie within 1 meV of each other. Near Γ they have no splitting that is linear in k, or one with a coefficient under 0.05 eV Å.", "Spins at the conduction edge: the band's two branches lie within 1 meV of each other. Near Γ they have no splitting that is linear in k, or one with a coefficient under 0.05 eV Å.", "The remaining notes are on the crystal's structure and ground state.", "In r²SCAN+rVV10, a gap as narrow as this crystal's is often half the real one, or less."]}, "run_times": {"this_property": ["r²SCAN single point, 2 runs (8 atoms): 4 s (54 k-points) and 6 s (256 k-points) on 4 vCPUs (AMD EPYC).", "r²SCAN single point with band energies, 2 runs (8 atoms, 128 k-points): 5 s (bands at 2 k-points) and 12 s (bands at 48 k-points) on 4 vCPUs (AMD EPYC).", "r²SCAN+SOC single point with band energies (8 atoms, 5×5×5 k-mesh, with a search for the band edges over many further k-points): 14 s on 16 vCPUs (AMD EPYC).", "Together these used 5.5 vCPU-minutes."]}}